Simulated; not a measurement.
{"formula": "Sc5Sb4Te", "space_group": "I4/m", "property": "electron–phonon coupling and superconductivity", "method": {"name": "Harmonic phonons and their coupling to the electrons by linear response in r²SCAN, without spin–orbit coupling, and then the isotropic Eliashberg equations, with an assumed μ* of 0.13, the conventional value (arXiv:cond-mat/9604124), which we take at the phonons' root mean square energy", "program": "our DFT code", "known_error": "In our tests on 39 superconductors it gave 0.3 to 5.5 times the measured transition temperature, and typically 1.3 times, on 20 its λ was typically 1.5 times the value inferred from experiment, and a few metals that hardly superconduct, or don't, got transitions of up to 12 K."}, "notes": ["The mesh of phonons stands for a supercell 12 Å wide. The electrons' smearing of 0.4 eV, with which the phonons were calculated, can hide a weak charge-density wave. For the sums over the Fermi surface, the phonons and their coupling were interpolated onto a much denser mesh.", "A transition temperature of zero means that none was found down to 0.1 K."], "caution": "Some of these results are doubtful; see the notes after them.", "values": {"electron_phonon_coupling_lambda": 0.14, "lambda_by_the_element_that_moves": {"Sc": 0.09, "Sb": 0.05, "Te": 0.01}, "three_lowest_branches_share_of_lambda_percent": 7, "most_strongly_coupled_share_of_the_zone_that_gives_half_of_lambda_percent": 39, "superconducting_temperature_K": 0.0, "superconducting_temperature_at_other_mu_star_K": {"0.10": 0, "0.16": 0}, "superconducting_temperature_anisotropic_K": 0.0, "sommerfeld_coefficient_with_phonon_enhancement_mJ_per_K2_per_mol_of_formula_units": 7.0, "states_of_both_spins_at_fermi_level_per_eV_per_atom": 0.26, "plasma_energy_eV": 3.2, "root_mean_square_fermi_speed_1e6_m_per_s": 0.61, "coupling_weighted_logarithmic_mean_phonon_energy_meV": 19, "coupling_weighted_root_mean_square_phonon_energy_meV": 22, "lambda_times_mean_square_phonon_energy_meV2": 67, "phonon_energy_below_which_half_of_lambda_lies_meV": 24, "highest_phonon_energy_meV": 29}, "structure": {"cell": {"a": 9.265, "c": 5.855}, "sites": [["Sc", "2a", 0, 0, 0], ["Sc", "8h", 0.194, 0.3985, 0], ["Sb", "8h", 0.1018, 0.7014, 0], ["Te", "2b", 0, 0, 0.5]], "relaxed_in": "r²SCAN+rVV10", "starting_structure": "a guess, made by putting other elements into another crystal's structure, and relaxing or resizing it with learned potentials"}, "ground_state": {"method": "r²SCAN+rVV10", "program": "our DFT code", "energy_above_hull_meV_per_atom": 2, "magnetic_order": "none"}, "notes_on_the_results": {"notes": ["The values aren't for the structure given, but for the one to which it relaxes again in r²SCAN without dispersion forces, where its volume is 1.2% larger.", "With an eighth of the points on the mesh for the Fermi surface, λ comes out 1% lower. The full mesh's density of states is within 3% of the converged one. The phonons' own mesh wasn't refined.", "The remaining notes are on the crystal's structure and ground state.", "An estimate puts this formula's other structure higher. It rests on a stored DFT result in VASP's r²SCAN, shifted by a fit to the scale of our DFT code's r²SCAN+rVV10. Only the shift depends on a structure that a learned potential relaxed."]}, "run_times": {"this_property": ["Our DFT code, r²SCAN single point, 2 runs (10 atoms): 10 s (45 k-points) and 31 s (360 k-points) on 4 vCPUs (Intel Xeon).", "Our DFT code, r²SCAN relaxation (10 atoms, 160 k-points, 4 steps): 6 s on 16 vCPUs (AMD EPYC).", "Our DFT code, r²SCAN DFPT electron–phonon coupling with its ground state, Boltzmann resistivity and Eliashberg equations (10 atoms, 6×6×6 k-mesh, 2×2×2 q-mesh, 14×14×14 fine k- and q-mesh): 12 min on 60 vCPUs (AMD EPYC).", "Together these used 12 vCPU-hours."]}}